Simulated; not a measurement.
{"formula": "SnSb4Se7", "space_group": "P2_1/m", "property": "Mössbauer parameters", "of": {"nucleus": "121Sb"}, "method": {"name": "r²SCAN+rVV10", "program": "dft", "known_error": "In our tests its isomer shifts missed 16 measured ones by 0.5 mm/s on average, and its quadrupole couplings missed 83 measured ones of various elements, three of them Sb's, by 10% in the median."}, "notes": ["The parameters are for atoms at rest. Velocities are for the γ ray of 37.13 keV. The coupling is eQVzz, for the ground level's tabulated quadrupole moment Q of −543 mb (Stone, IAEA, INDC(NDS)-0833, 2021). A site's number counts its element's sites in the structure's order.", "The isomer shift is against InSb, from the density at the nucleus by a straight line that is fitted to the measured shifts of 16 sites. In our tests that line put InSb itself at +0.47 mm/s, and not at zero. How well it ranks similar crystals hasn't been tested.", "Spin–orbit coupling is left out, which can move the gradients at and beside Sn and Sb. In our tests it moved some heavy elements' by next to nothing, and Bi's in Bi₂Se₃ by over half."], "caution": "The crystal's structure or ground state is in some doubt; see the notes after the results.", "values": {"sites": {"Sb1": {"isomer_shift_mm_per_s": -6.01, "quadrupole_coupling_mm_per_s": 7.94, "Vzz_1e21_V_per_m2": -18.1, "asymmetry": 0.03, "Vzz_axis": "at 14° to its shortest bond (to Se)"}, "Sb2": {"isomer_shift_mm_per_s": -4.66, "quadrupole_coupling_mm_per_s": 8.92, "Vzz_1e21_V_per_m2": -20.3, "asymmetry": 0.04, "Vzz_axis": "at 39° to its shortest bond (to Se)"}, "Sb3": {"isomer_shift_mm_per_s": -5.79, "quadrupole_coupling_mm_per_s": 6.21, "Vzz_1e21_V_per_m2": -14.2, "asymmetry": 0.4, "Vzz_axis": "at 43° to its shortest bond (to Se)"}, "Sb4": {"isomer_shift_mm_per_s": -6.49, "quadrupole_coupling_mm_per_s": 6.28, "Vzz_1e21_V_per_m2": -14.3, "asymmetry": 0.19, "Vzz_axis": "at 12° to its shortest bond (to Se)"}}, "mean_isomer_shift_mm_per_s": -5.74}, "structure": {"cell": {"a": 11.651, "b": 4.019, "c": 14.764, "beta": 104.55}, "sites": [["Sn", "2e", 0.1232, 0.25, 0.2809], ["Sb", "2e", 0.4238, 0.25, 0.8779], ["Sb", "2e", 0.5526, 0.25, 0.617], ["Sb", "2e", 0.8341, 0.25, 0.0248], ["Sb", "2e", 0.8455, 0.25, 0.4612], ["Se", "2e", 0.0241, 0.25, 0.8939], ["Se", "2e", 0.0171, 0.25, 0.6143], ["Se", "2e", 0.2689, 0.25, 0.4605], ["Se", "2e", 0.3869, 0.25, 0.0442], ["Se", "2e", 0.5568, 0.25, 0.3204], ["Se", "2e", 0.7278, 0.25, 0.7643], ["Se", "2e", 0.7485, 0.25, 0.1761]], "relaxed_in": "r²SCAN+rVV10", "starting_structure": "a guess, made by putting other elements into another crystal's structure, and relaxing or resizing it with learned potentials"}, "ground_state": {"method": "r²SCAN+rVV10", "program": "dft", "energy_above_hull_meV_per_atom": 8, "magnetic_order": "none"}, "notes_on_the_results": {"notes": ["By Löwdin's projections, Sb1's valence shell holds 1.89 s and 2.51 p electrons, of which the p orbital along the axis of Vzz holds 0.91 electrons, and the two across it 0.80 each on average; Sb2's valence shell holds 1.84 s and 2.58 p electrons, of which the p orbital along the axis of Vzz holds 0.98 electrons, and the two across it 0.80 each on average; Sb4's valence shell holds 1.90 s and 2.47 p electrons, of which the p orbital along the axis of Vzz holds 0.87 electrons, and the two across it 0.80 each on average. These counts move charge from anions to cations, so they compare only between sites with like neighbours, and to about 0.03 electron. In our tests an imbalance of under 0.2 electron followed the gradient poorly. In a few test crystals an s electron was worth about −19 mm/s of shift, and a p electron +1.", "The remaining notes are on the crystal's structure and ground state.", "In r²SCAN+rVV10, a gap as narrow as this crystal's is often half the real one, or less."]}, "run_times": {"this_property": ["r²SCAN+rVV10 single point with electric field gradients (24 atoms, 60 k-points): 27 s on 16 vCPUs (Intel Xeon).", "r²SCAN+rVV10 single point (24 atoms, 60 k-points): 41 s on 16 vCPUs (AMD EPYC).", "Together these used 18 vCPU-minutes."]}}